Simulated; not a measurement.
{"formula": "Sr2V(BO3)2", "space_group": "R-3m", "property": "phonon spectrum", "method": {"name": "harmonic phonons by finite displacements in r²SCAN+U", "program": "Our DFT code for the forces and phonopy 4.13 for the interpolation, with our own scripts for the force constants and sums", "known_error": "In our tests of r²SCAN, 11 of 136 crystals with a measured structure had an imaginary mode, and in 7 crystals whose lowest mode was at 20i to 73i cm⁻¹, VASP's lay within 9 cm⁻¹ of it."}, "notes": ["The force constants are from frozen waves at 6 distinct wavevectors, on a superlattice that is at least 10 Å across.", "Its magnetic state has less symmetry than its space group, as has any distortion that comes with it, which can split modes, and where it makes two kinds of one named point, the softer is listed.", "The LO–TO splitting is from Born charges and ε∞ found by perturbation theory in our DFT code with PBEsol+U, on the crystal as relaxed in PBEsol+U, with a U of 2.4 eV on V, so the longitudinal modes and the highest frequency are less sure than the rest.", "The optical frequencies at Γ are without the shift of the longitudinal modes.", "The zone's boundary is listed only where a wave doubles the cell.", "The dispersion's lines are in the reciprocal axes of the conventional cell, and run from Γ up to the wave that doubles the primitive cell. A point with * is interpolated, which is least sure for the lowest branches, and can make a real mode imaginary. At ζ = 0 the longitudinal modes have their shift for that direction. The moments make some equivalent directions unlike. Each line is only one of those, and its indices don't say which.", "A negative frequency is an imaginary one.", "Wavevectors q are in the reciprocal axes of the conventional cell.", "The remaining notes are on the crystal's structure and ground state.", "In our tests on oxides, the gap in r²SCAN with a U missed measured ones by 0.5 eV on average, and was about as often too wide as too narrow.", "r²SCAN+U can choose the wrong magnetic order, or give one to a crystal that really has none."], "caution": "Some of these results are doubtful; see the notes after them.", "values": {"has_imaginary_modes": true, "most_imaginary_frequency_cm-1": -54, "most_imaginary_at": "Γ", "highest_frequency_cm-1": 1368, "optical_frequencies_at_gamma_cm-1": [-54, -50, 109, 136, 137, 165, 165, 169, 169, 196, 209, 211, 301, 301, 340, 349, 351, 351, 587, 587, 599, 599, 730, 787, 956, 970, 1238, 1238, 1250, 1250], "highest_longitudinal_frequency_at_gamma_cm-1": 1367, "frequencies_at_zone_boundary_cm-1": {"q = (0, 0, 3/2)": [49, 50, 81, 81, 115, 115, 163, 166, 166, 166, 167, 172, 176, 176, 194, 308, 317, 318, 345, 346, 413, 584, 584, 601, 601, 758, 789, 965, 965, 1233, 1233, 1254, 1254], "q = (1/2, 0, 1/2)": [56, 78, 91, 123, 144, 146, 154, 166, 170, 172, 196, 221, 232, 245, 260, 282, 303, 323, 338, 362, 388, 585, 591, 607, 616, 733, 784, 945, 958, 1232, 1245, 1247, 1368], "q = (0, 1/2, 1)": [68, 84, 87, 116, 117, 145, 163, 172, 176, 199, 212, 221, 222, 249, 281, 285, 294, 294, 343, 372, 379, 576, 600, 605, 616, 738, 783, 945, 956, 1228, 1249, 1286, 1312]}, "dispersion_cm-1": {"(ζ, 0, 0)": {"ζ = 0": [-54, -50, 0, 0, 0, 109, 136, 137, 165, 169, 169, 192, 196, 210, 234, 301, 301, 340, 349, 351, 417, 587, 587, 599, 599, 731, 787, 956, 970, 1238, 1238, 1250, 1365], "ζ = 3/4*": [68, 71, 95, 112, 131, 135, 151, 154, 167, 176, 184, 196, 198, 216, 234, 276, 312, 323, 343, 373, 397, 585, 590, 595, 611, 741, 784, 952, 960, 1234, 1247, 1251, 1313], "ζ = 3/2": [70, 84, 87, 116, 117, 145, 163, 172, 176, 199, 213, 220, 221, 250, 281, 285, 294, 294, 343, 371, 379, 576, 600, 605, 616, 738, 783, 945, 956, 1228, 1249, 1286, 1312]}, "(ζ, ζ, 0)": {"ζ = 0": [-54, -50, 0, 0, 0, 109, 136, 137, 165, 169, 169, 192, 196, 210, 237, 301, 301, 340, 349, 351, 413, 587, 587, 599, 600, 733, 787, 956, 970, 1238, 1238, 1250, 1359], "ζ = 1/3*": [75, 85, 99, 115, 134, 152, 172, 175, 195, 202, 217, 218, 240, 242, 248, 260, 297, 336, 340, 356, 376, 590, 596, 607, 609, 735, 784, 943, 955, 1240, 1251, 1268, 1331], "ζ = 1/2": [70, 84, 87, 116, 117, 145, 163, 172, 176, 199, 213, 220, 221, 250, 281, 285, 294, 294, 343, 371, 379, 576, 600, 605, 616, 738, 783, 945, 956, 1228, 1249, 1286, 1312]}, "(0, 0, ζ)": {"ζ = 0": [-54, -50, 0, 0, 0, 109, 136, 165, 165, 169, 169, 196, 199, 209, 230, 301, 301, 340, 351, 351, 389, 587, 587, 599, 599, 771, 787, 957, 970, 1238, 1238, 1250, 1255], "ζ = 3/4*": [-26, -23, 57, 57, 76, 112, 147, 159, 160, 173, 173, 189, 193, 193, 212, 309, 309, 323, 349, 349, 403, 585, 585, 600, 600, 764, 788, 960, 969, 1235, 1236, 1252, 1254], "ζ = 3/2": [49, 50, 81, 81, 115, 115, 163, 166, 166, 166, 167, 172, 176, 176, 194, 308, 317, 318, 345, 346, 413, 584, 584, 601, 601, 758, 789, 965, 965, 1233, 1233, 1254, 1254]}}, "density_of_states": {"bin_width_cm-1": 100, "percent_of_modes": [10, 24, 15, 14, 0, 7, 6, 6, 0, 6, 0, 0, 10, 3], "percent_imaginary": 0.3}, "mean_frequency_cm-1": null, "zero_point_energy_meV_per_atom": null, "vibrational_entropy_J_per_K_mol_atoms": null, "isochoric_heat_capacity_J_per_K_mol_atoms": null}, "structure": {"cell": {"a": 5.206, "c": 16.4}, "sites": [["Sr", "6c", 0, 0, 0.219], ["V", "3a", 0, 0, 0], ["B", "6c", 0, 0, 0.4166], ["O", "18h", 0.1528, 0.8472, 0.5825]], "relaxed_in": "r²SCAN+U (U = 1 eV on V)", "starting_structure": "a calculated one from the Alexandria database"}, "ground_state": {"method": "r²SCAN+U", "program": "our DFT code", "energy_above_hull_meV_per_atom": 12, "magnetic_order": "antiferromagnetic"}, "notes_on_the_results": {"notes": ["There are imaginary modes at 1 of the 6 wavevectors that were calculated. The lowest calculated mode is 54i cm⁻¹ at Γ. It has 78% of its kinetic energy on O and 15% on Sr. O moves furthest. So the crystal would distort at 0 K, unless zero-point motion prevents it. Heat can make such a structure stable, which harmonic phonons can't show.", "The sums over the modes don't count as values, since they need every mode to be real. With every imaginary mode, which is 0.3% of all, taken as a real one of the same size, the sums over the zone give a mean frequency of 463 cm⁻¹, a zero-point energy of 86.0 meV per atom, and at 298 K an entropy of 19.6 and a heat capacity of 17.1 J/(K·mol of atoms). The lowest gap in the spectrum runs from 419 to 576 cm⁻¹.", "The forces are those of its calculated antiferromagnetic order at 0 K.", "The remaining notes are on the crystal's structure and ground state.", "The lowest calculated mixture of competing phases rests on the fitted energy of V, with which that metal's compounds are usually off by 0.1 eV for each of its atoms, and seldom by over 0.3. Alloys and other metal-rich compounds of V are left out in r²SCAN+U, and one of them might lower the mixture."]}, "run_times": {"this_property": ["Our DFT code, r²SCAN+U single point, 92 runs (spin-polarised): from 15 s (22 atoms, 96 k-points) to 64 s (44 atoms, 48 k-points) on 16 vCPUs, summing to 56 min.", "Our DFT code, PBEsol+U single point (22 atoms, 36 k-points, spin-polarised): 15 s on 4 vCPUs (Intel Xeon).", "Our DFT code, PBEsol+U single point (22 atoms, 150 k-points, spin-polarised): 13 s on 16 vCPUs (Intel Xeon).", "Our DFT code, PBEsol+U relaxation (22 atoms, 36 k-points, spin-polarised, 12 steps): 16 s on 16 vCPUs (Intel Xeon).", "Our DFT code, PBEsol+U single point with band energies, 2 runs (22 atoms, 150 k-points, spin-polarised): 10 s (bands at 26 k-points) and 16 s (bands at 99 k-points) on 16 vCPUs (AMD EPYC).", "Our DFT code, PBEsol+U DFPT permittivity and Born charges with their ground state (22 atoms, 60 k-points, further k-points of its own for the field's response, spin-polarised): 31 s on 16 vCPUs (AMD EPYC).", "phonopy, phonon spectrum and thermal properties from given force constants (11 atoms): 18 s on 4 vCPUs (Intel Xeon).", "phonopy, phonon density of states from given force constants (11 atoms): 9 s on 4 vCPUs (Intel Xeon).", "phonopy, phonon dispersion from given force constants (11 atoms): 2 s on 4 vCPUs (Intel Xeon).", "Together these used 15 vCPU-hours."]}}